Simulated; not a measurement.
{"formula": "KHg2UCl6", "space_group": "Fm-3m", "property": "magnetic ground state among collinear orders", "method": {"name": "r²SCAN+U (U = 1 eV on uranium)", "program": "dft", "known_error": "On oxides and halides of Ce and uranium we have tested it on only two measured magnets, which are too few to give its error."}, "notes": ["The moments are spins alone, and a site's is that within a sphere whose radius is about 0.4 of its atom's shortest bond.", "The values with spin–orbit coupling rest on a further run, with no atom moved and the spins started along c. All the others leave it out. A small change in an actinide's spin doesn't show that the coupling matters little.", "The moments on uranium are the spins alone, without the orbital moment, which opposes the spin and is usually as large or larger. The real moments on uranium, and their order, may be quite different, or they may vanish.", "In our tests on UO₂, CeO₂ and CeF₃, the gap in r²SCAN+U was about 1 to 3 eV too narrow (against the measured gaps in Chen and Kaltsoyannis, J. Phys. Chem. C 126, 11426, 2022; Lukens et al., Chemical Science, 2023; and Itoh et al., Journal of Luminescence, 2009).", "With spin–orbit coupling a gap in r²SCAN+U is usually too narrow, so it needn't be nearer the real one than the gap without."], "caution": "Some of these results are doubtful; see the notes after them.", "structure": {"cell": {"a": 11.339}, "sites": [["K", "4a", 0, 0, 0], ["Hg", "8c", 0.25, 0.25, 0.25], ["U", "4b", 0.5, 0.5, 0.5], ["Cl", "24e", 0.2767, 0, 0]], "relaxed_in": "r²SCAN+U (U = 1 eV on uranium)", "starting_structure": "a calculated one from the Alexandria database"}, "values": {"magnetic_order": "ferromagnetic", "kind_of_order_is_decided_in_this_method": false, "net_moment_μB_per_formula_unit": 1.0, "magnetisation_T": 0.032, "site_moments_μB": {"U": 1.12, "Cl": -0.04}, "with_spin_orbit": {"sizes_of_spin_moments_μB": {"U": 1.02}, "net_spin_moment_μB_per_formula_unit": 0.93}, "without_it_on_the_same_k_points": {"sizes_of_spin_moments_μB": {"U": 1.12}, "net_spin_moment_μB_per_formula_unit": 1.0}, "list_of_orders": [{"order": "parallel spins", "energy_meV_per_magnetic_atom": 0}, {"order": "spins opposed in half of the U–U pairs at 8.02 Å", "energy_meV_per_magnetic_atom": 0.1}, {"order": "spins opposed in 2/3 of the U–U pairs at 8.02 Å", "energy_meV_per_magnetic_atom": 0.1}, {"order": "no moments", "energy_meV_per_magnetic_atom": 919}]}, "ground_state": {"method": "r²SCAN+U", "program": "dft", "energy_above_hull_meV_per_atom": 142}, "notes_on_the_results": {"notes": ["By their coarse meshes of k-points, the list's energies can be several meV off.", "The magnetic order is undecided, since the lowest states are too close to rank with confidence. One of them has opposed spins and no net moment, and the values are for another. The spins lie 8.0 Å or more apart and hardly couple, so they would be paramagnetic at all but the lowest temperatures.", "This is the lowest state found from four collinear starts. The list's distances and energies, per U, are from rougher runs with fewer k-points, on the structure relaxed from parallel spins. With the full k-points, and relaxed only where that promised a gain, the best other state lies 0.1 meV per U higher. In the list, the state at +919 is a metal.", "The electrons with a U may settle in several states, and this is the lowest that a search found in this cell."]}}